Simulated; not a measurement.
{"formula": "SrEuAsBr", "space_group": "R3m", "property": "band gap", "method": {"name": "HSE06, without phonons or spin–orbit coupling", "program": "our DFT code", "known_error": "In our tests on three rock-salt chalcogenides of divalent europium, HSE06's gap was 1 to 1.5 eV narrower than the measured one, and we have no test on its other compounds."}, "notes": ["The least direct gap is taken within one spin.", "With divalent europium this gap depends on the code: VASP's is usually about 0.3 eV narrower than our DFT code's.", "HSE06 with spin–orbit coupling isn't set up here for magnets.", "Coordinates of k are in the reciprocal axes of the conventional cell.", "The remaining notes are on the crystal's structure and ground state.", "r²SCAN can make the volume of a compound of divalent Eu 5% too small."], "caution": "The crystal's structure or ground state is in some doubt; see the notes after the results.", "structure": {"cell": {"a": 4.458, "c": 21.72}, "sites": [["Sr", "3a", 0, 0, 0], ["Eu", "3a", 0, 0, 0.479], ["As", "3a", 0, 0, 0.7421], ["Br", "3a", 0, 0, 0.239]], "relaxed_in": "r²SCAN+rVV10", "starting_structure": "a calculated one from the Open Quantum Materials Database"}, "values": {"band_gap_eV": 1.28, "gap_type": "indirect", "valence_top_at": "Γ", "conduction_bottom_at": "zone-boundary point k = (0, 0.5, 1)", "least_direct_gap_eV": 1.46, "least_direct_gap_at": "zone-boundary point k = (0, 0.5, 1)", "band_gap_with_spin_orbit_eV": null}, "ground_state": {"method": "r²SCAN+rVV10", "program": "our DFT code", "energy_above_hull_meV_per_atom": 7, "band_gap_eV": 0.0, "magnetic_order": "ferromagnetic", "kind_of_order_is_decided_in_this_method": false}, "notes_on_the_results": {"notes": ["Both edges belong to the majority spin.", "The structure was relaxed as a metal's, since r²SCAN+rVV10 leaves it no gap.", "The remaining notes are on the crystal's structure and ground state.", "The magnetic order is undecided, since the lowest states are too close to rank with confidence.", "r²SCAN puts europium's filled 4f states too high, which often closes a gap, and then makes its magnetic order unreliable. In that functional the crystal's electrons nearly fill whole bands, so the real one may well be a semiconductor.", "r²SCAN+rVV10 can choose the wrong magnetic order in a metal."]}, "run_times": {"this_property": ["Our DFT code, HSE06 single point with band energies (4 atoms, 108 k-points, bands at 2 k-points, spin-polarised): 48 s on 16 vCPUs (Intel Xeon)."]}}